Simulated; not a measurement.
{"formula": "NbBeBi", "space_group": "Cmcm", "property": "optical response and colour of a metal", "method": {"name": "r²SCAN+rVV10", "program": "dft", "known_error": "In our tests on 21 metals, its reflectance near 633 nm missed the measured one by 4 percentage points in the median, but by 19 to 28 in copper, TiN and AuAl₂, and in an earlier test by 38 in VN."}, "notes": ["The spectrum is that of independent particles, without local fields or spin–orbit coupling. The free electrons' damping isn't calculated, but taken as 0.1 eV. The transitions between bands are smeared by 0.1 eV, and their lifetimes, which would smooth peaks and dips, are left out.", "A reflectance is a flat surface's at normal incidence, and the colour is that of its mirror reflection in daylight. They and ε are means over polarisations. The film is free-standing and has that mean ε, and the sunlight is AM1.5G. The sphere is far smaller than the wavelength, and a value for a range is a mean over photon energy. The dip is the lowest clear local minimum from 390 to 750 nm, and its place is only rough.", "Local fields would change ε most for light polarised perpendicular to its layers.", "The lowest plasmon is taken as the first energy at which ε₁ rises through zero with an ε₂ under 2, or under 5 if that zero is sharp. The strongest peak of energy loss can lie far higher. Over 8 eV ε₁ often grazes zero, so the plasmon can be many eV wide, and another zero could have counted. Its energy hasn't been tested against measurement."], "structure": {"cell": {"a": 3.501, "b": 19.097, "c": 3.496}, "sites": [["Nb", "4c", 0, 0.0624, 0.25], ["Be", "4c", 0, 0.469, 0.25], ["Bi", "4c", 0, 0.3356, 0.25]], "relaxed_in": "r²SCAN+rVV10", "starting_structure": "a guess, made by putting other elements into another crystal's structure, and relaxing or resizing it with learned potentials"}, "values": {"unscreened_plasma_energy_of_free_electrons_eV": 3.88, "least_unscreened_plasma_energy_over_polarisations_eV": 2.01, "polarisation_of_plasmon_and_onset": "along a", "lowest_plasmon_eV": 17.41, "interband_onset_eV": null, "reflectance_percent": {"450 nm": 50, "550 nm": 49, "633 nm": 49, "650 nm": 49}, "permittivity_at_633_nm": {"ε1": 8.3, "ε2": 19}, "dip_in_reflectance": {"wavelength_nm": 720, "reflectance_percent": 47}, "interband_ε2": {"0.5 eV": 31, "0.75 eV": 30, "1 eV": 25, "1.25 eV": 17, "1.5 eV": 17, "2 eV": 19, "3 eV": 19, "5 eV": 8.5}, "colour_CIELAB": {"L*": 75, "a*": 0, "b*": -1, "C*": 1}, "sunlight_absorbed_by_an_opaque_piece_percent": 48, "daylight_through_a_10_nm_film_percent": 24, "width_of_hyperbolic_range_eV": 0.0, "absorption_of_a_small_sphere_in_water_um2_per_um3": {"400 to 700 nm": 11, "700 to 1350 nm": 5.5}, "mean_interband_ε2_from_800_to_2500_nm": 24}, "ground_state": {"method": "r²SCAN+rVV10", "program": "dft", "energy_above_hull_meV_per_atom": 8, "magnetic_order": "none"}, "notes_on_the_results": {"notes": ["The free electrons' plasma energy is 3.88 eV (4.7 along a, 2.0 along b and 4.4 along c). The plasmon is given for light polarised along a, where the crystal conducts best. That polarisation's ε₁ first rises through zero at 1.20 eV, but with an ε₂ of 18 that is too damped to count as a plasmon. The lowest zero that is sharp, or has little loss, is the plasmon at 17.41 eV.", "Up to 8 eV, the mean ε₂ of the transitions between bands has a local peak of 9.3 at 6.4 eV. For light polarised along a, the ε₂ of the transitions between bands is already over 1 at 0.3 eV, the lowest energy that is looked at, so no onset is given. A clear window, in which it stays under 1 just above the plasmon, is looked for only where the plasmon lies under 5 eV.", "At 633 nm, depending on the polarisation, it reflects 51% along a, 46% along b and 49% along c, a contrast of 6 points by the unrounded values.", "The absorption of a small sphere of it in water has no strong, clear peak between 0.5 and 5 eV, but rises to 62 μm² per μm³ by 5 eV. The sphere's plasmon needs ε₁ near −3.5 and a small ε₂.", "From 0.37 eV to 1.62 eV, ε₁ is negative for one polarisation and positive for another, and that is the widest of several such stretches. But to count as hyperbolic it has to be larger in size than ε₂ in both, and no such range is 0.05 eV wide. Within that stretch it comes nearest at 0.66 eV, where ε is −30 + 30i along a, 17 + 17i along b and −18 + 56i along c."]}, "run_times": {"this_property": ["r²SCAN+rVV10 single point with independent-particle optics (6 atoms, 528 k-points, 264-point k-mesh for the optics, 76 bands, k·p interpolation between the k-points): 1.8 min on 4 vCPUs (Intel Xeon)."]}}